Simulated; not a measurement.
{"material": "amorphous HfO₂", "defect": "Cd in place of Hf", "method": "These results are calculated by density functional theory, in the hybrid HSE06 unless a key names another functional. The film is modelled by 6 periodic cells, with no surface, which were chosen from 12 for a low energy and a wide gap. First the learned potential PET-MAD-S 1.6 quenched them from the melt at about 70 K/ps, with springs to keep hot anions from pairing. r²SCAN then aged each by keeping whichever of over 100 local disturbances lowered it, and r²SCAN+rVV10 relaxed it to zero stress. Plain r²SCAN then relaxed its atoms once more. Each site is a random Hf atom of a cell. The film only relaxes about the defect, and isn't melted or annealed with it, so an impurity that was there during growth may be bonded otherwise. Our plane-wave PAW DFT code relaxed each charge at fixed volume and spin, first in r²SCAN (500 eV) from distorted starts and from the neighbouring charges' structures, and then in HSE06 (450 eV) from the best of those, at Γ. Spin–orbit coupling and zero-point motion are left out. Charged cells have Kumagai and Oba's correction, and vertical levels that of Gake et al., both in our own code, with the film's dielectric constants from perturbation theory in r²SCAN, at Γ in one to three of its cells.", "known_error": "In our tests, mostly on vacancies, H and main-group guests in oxides and nitrides, a site's thermodynamic level in HSE06 moved by 0.05 eV in VASP at the same structures (root mean square), by 0.2 in a cell four times as large, and by 0.2 with 60% more starts, which moved a mean of six sites by 0.1. Most hardly moved, and a few by 1 eV or more. Those starts moved HSE06's vertical levels by 0.4 eV, and formation energies in both HSE06 and r²SCAN by 0.2, apart from two sites in Si₃N₄. Where we compared them, HSE06's gaps of such cells lay from about 1.5 eV under measured ones (SiO₂ and AlN) to about 1 over (Nb₂O₅), so whether a level near an edge is in a real film's gap isn't settled.", "check_against_measurements": "In HSE06, eleven vertical levels in amorphous oxides were 0.9 eV from measured absorption, photoemission and detrapping energies (root mean square), which misses our bar of 0.6, though an absorption also has the attraction that these leave out. The error in a change was 1.2 eV, against 2.1 for predicting none. HSE06's thermodynamic levels in two silicate glasses failed against redox potentials in melts: under 80% of pairs were in order, and changes were worse than predicting none. A melt compensates each charge and these cells don't, and the errors follow the defect's charge, by about 1 eV for each unit.", "definitions": "A level is the Fermi level at which two relaxed charges are equal in energy, whatever barrier lies between them. A vertical level keeps the atoms of its first charge, and has no attraction between electron and hole. Each method's edges are its own highest filled and lowest empty levels of the same cell with nothing added. They can be tail states, and they and the film's own traps can lie on the miscoordinated atoms that a fast quench leaves. U is the level at which a charge gains an electron less that at which it loses one. It is given only at sites where every carrier is on or beside the defect, and the spin on the Cd changes in both steps with no bond between anions made or broken, so its mean needn't be the difference of the mean levels. A carrier counts as spread if under about half of it lies in a sphere of 15 atoms' volume. So small a cell can't hold a shallow, hydrogen-like state. A state with no unpaired electron is spin-restricted. Each method has its own state of each charge, which is the lowest that it found, except that one with a spread carrier has to be 0.7 eV lower to count, and one with a carrier trapped elsewhere 0.5 eV. Charges that weren't tried can be lower, as the film itself can trap further carriers. A bond is any contact within 0.45 Å of the covalent radii's sum that no third atom bridges at over 80°. Formation energies have the Fermi level at the method's own valence edge, and exchange atoms with hcp Cd and hcp Hf. They leave out what the glass itself gained, where undoing the defect shows a gain. If the Cd held all the change, its formal valence would be the charge plus 4. An atom's spin or share is that in its Voronoi cell.", "charges_tried": ["0", "−1", "−2"], "site": "1 of 6", "place_angstrom": [5.49, 4.24, 6.86], "bonds_of_the_Hf_that_was_there_in_r2scan": "O at 1.99, O at 2.08, O at 2.09, O at 2.20, O at 2.21, O at 2.29, O at 2.31 Å", "the_host_cells_atoms_by_number_of_bonds_in_r2scan": {"Hf": {"6": 14, "7": 14, "8": 8}, "O": {"2": 1, "3": 41, "4": 29, "5": 1}}, "structure_before_relaxing_made_from_the_r2scan_host": {"lattice_angstrom": [[10.566, 0.143, -0.157], [0.142, 10.863, -0.103], [-0.16, -0.101, 11.085]], "positions_angstrom": {"Hf1": [2.83, 9.88, 4.2], "Hf2": [1.1, 7.46, 5.82], "Hf3": [1.39, 3.92, 6.67], "Hf4": [3.85, 0.9, 6.82], "Hf5": [7.63, 8.93, 0.02], "Hf6": [0.51, 0.97, 2.54], "Hf7": [5.43, 5.91, 0.82], "Hf8": [6.88, 2.79, 9.57], "Hf9": [0.2, 3.37, 9.79], "Hf10": [7.76, 5.95, 9.0], "Hf11": [4.7, 8.28, 9.58], "Hf12": [6.27, 1.46, 5.02], "Hf13": [2.4, 4.17, 1.29], "Hf14": [4.3, 10.54, 1.34], "Hf15": [9.91, 8.02, 3.05], "Hf16": [9.15, 10.54, 5.29], "Hf17": [3.37, 2.3, 9.87], "Hf18": [4.66, 7.24, 6.59], "Hf19": [7.89, 0.35, 2.36], "Hf20": [9.37, 0.56, 10.02], "Hf21": [6.86, 10.21, 8.13], "Hf22": [10.09, 8.23, 8.78], "Hf23": [8.76, 3.55, 6.16], "Hf24": [6.33, 8.5, 3.11], "Hf25": [0.06, 4.59, 3.46], "Hf26": [2.98, 2.38, 4.25], "Hf27": [1.3, 10.69, 7.79], "Hf28": [5.25, 2.62, 1.64], "Hf29": [8.43, 3.65, 1.19], "Hf30": [0.07, 6.25, 0.44], "Hf31": [7.87, 7.48, 5.91], "Hf32": [2.57, 5.91, 9.0], "Hf33": [1.37, 9.25, 11.39], "Hf34": [6.95, 5.21, 3.91], "Hf35": [3.57, 5.76, 3.68], "O36": [3.37, 9.23, 10.92], "O37": [9.57, 8.49, 5.09], "O38": [4.22, 0.54, 4.81], "O39": [8.63, 4.25, 3.15], "O40": [2.27, 2.12, 6.36], "O41": [9.65, 5.28, 9.69], "O42": [1.65, 5.54, 2.61], "O43": [7.63, 1.1, 8.89], "O44": [7.4, 4.0, 7.93], "O45": [3.64, 5.94, 1.58], "O46": [0.39, 12.24, 8.94], "O47": [6.81, 3.52, 5.24], "O48": [5.11, 5.43, 5.17], "O49": [10.19, 3.73, 7.6], "O50": [8.99, 2.66, 10.37], "O51": [10.46, 3.65, 5.08], "O52": [4.62, 2.68, 5.79], "O53": [3.1, 7.26, 5.18], "O54": [4.35, 1.15, 11.2], "O55": [5.33, 8.9, 7.7], "O56": [0.48, 11.11, 0.58], "O57": [2.15, -0.59, 2.12], "O58": [1.9, 2.61, -0.04], "O59": [2.14, 3.74, 8.69], "O60": [1.23, 8.68, 4.12], "O61": [7.28, 10.46, 4.15], "O62": [7.04, 4.73, 10.56], "O63": [3.84, 1.41, 2.5], "O64": [6.16, 7.8, 1.01], "O65": [2.97, 0.69, 8.67], "O66": [1.38, 2.88, 2.81], "O67": [6.01, 9.84, 10.01], "O68": [10.43, 4.32, 0.96], "O69": [8.49, 10.78, 0.35], "O70": [8.93, 7.05, 7.67], "O71": [0.64, 8.7, 7.35], "O72": [0.51, 8.13, 1.46], "O73": [8.61, 9.6, 9.19], "O74": [5.5, 6.5, 3.01], "O75": [8.98, 7.48, 10.52], "O76": [10.68, 6.4, 4.44], "O77": [6.57, 1.85, 3.04], "O78": [4.28, 3.85, 0.23], "O79": [2.4, 4.37, 4.91], "O80": [1.57, 5.08, 10.73], "O81": [3.95, 5.31, 7.51], "O82": [3.97, 3.81, 2.96], "O83": [7.83, 7.12, 3.82], "O84": [8.25, 5.44, 5.61], "O85": [5.99, 8.08, 5.23], "O86": [9.84, 10.76, 3.3], "O87": [0.06, 11.17, 6.43], "O88": [6.11, -0.6, 1.78], "O89": [9.62, 6.34, 2.04], "O90": [6.39, 6.3, 7.3], "O91": [4.21, 6.37, 10.19], "O92": [3.28, 7.69, 8.19], "O93": [6.61, 7.43, 9.67], "O94": [6.91, 2.36, 0.45], "O95": [5.85, 0.65, 6.95], "O96": [9.22, 1.97, 2.02], "O97": [1.09, 7.4, 10.07], "O98": [8.2, 1.56, 5.74], "O99": [6.47, 4.42, 1.95], "O100": [8.0, 9.49, 6.66], "O101": [0.52, 9.84, 9.56], "O102": [8.29, 8.94, 2.13], "O103": [1.32, 5.94, 7.26], "O104": [1.69, 0.76, 4.18], "O105": [2.78, 10.13, 6.31], "O106": [4.37, 9.18, 3.05], "O107": [5.03, 2.86, 8.65], "Cd108": [5.49, 4.24, 6.86]}}, "gap_in_hse06_ev": 5.63, "gap_in_r2scan_ev": 4.49, "levels": [{"charges": "0/−1", "above_valence_edge_in_hse06_ev": 2.68, "below_conduction_edge_in_hse06_ev": 2.95, "above_valence_edge_in_r2scan_ev": 1.22, "notes_on_hse06": ["Here the spin changes on the atoms beside the Cd, and hardly on the Cd itself."]}, {"charges": "−1/−2", "above_valence_edge_in_hse06_ev": 1.04, "below_conduction_edge_in_hse06_ev": 4.6, "above_valence_edge_in_r2scan_ev": 0.84, "notes_on_hse06": ["Here the spin changes on the atoms beside the Cd, and hardly on the Cd itself."]}, {"charges": "0/−2", "above_valence_edge_in_hse06_ev": 1.86, "below_conduction_edge_in_hse06_ev": 3.77, "above_valence_edge_in_r2scan_ev": 1.03}], "vertical_levels": [{"from_charge": "−1", "to_charge": "−2", "above_valence_edge_in_hse06_ev": 2.37, "below_conduction_edge_in_hse06_ev": 3.26}], "states_in_hse06": [{"charge": "0", "unpaired_electrons": 0, "carriers": "on or beside the defect", "lowest_of_the_charges_tried_at_fermi_levels": "below 1.86 eV", "formation_energy_in_r2scan_ev": 9.15, "bonds_of_the_added_Cd": "O at 2.10, O at 2.21, O at 2.36, O at 2.36, O at 2.37 Å", "new_bonds_between_anions": ["O48–O74 at 1.46 Å"], "other_minima": [{"uncorrected_energy_over_this_in_hse06_ev": 1.19, "unpaired_electrons": 2, "carriers": "some trapped elsewhere in the film"}], "unpaired_electrons_tried_in_either_method": [0, 2], "starts": {"HSE06": 3, "r²SCAN": 16}, "largest_force_ev_per_angstrom": 0.046, "relaxed_positions_of_atoms_that_moved_over_0.15_angstrom": {"Hf5": [7.55, 8.84, 0.18], "Hf7": [5.53, 5.89, 0.51], "Hf24": [6.36, 8.62, 3.27], "Hf34": [7.12, 5.13, 3.88], "Hf35": [3.36, 5.78, 3.61], "O38": [4.25, 0.36, 4.82], "O42": [1.64, 5.59, 2.45], "O44": [7.54, 4.05, 8.0], "O45": [3.86, 5.97, 1.62], "O48": [5.22, 5.78, 4.92], "O52": [4.6, 2.57, 5.58], "O64": [6.28, 7.55, 1.4], "O74": [5.34, 6.42, 3.62], "O81": [3.94, 5.51, 7.41], "O85": [5.99, 8.24, 5.31], "O90": [6.47, 6.56, 7.34], "O91": [4.04, 6.41, 10.17], "O93": [6.38, 7.21, 9.99], "O107": [5.05, 2.71, 8.78], "Cd108": [5.43, 4.12, 6.93]}}, {"charge": "−1", "unpaired_electrons": 1, "carriers": "on or beside the defect", "formation_energy_in_r2scan_ev": 10.37, "correction_included_in_hse06_ev": 0.2, "bonds_of_the_added_Cd": "O at 2.18, O at 2.25, O at 2.27, O at 2.28, O at 2.40, O at 2.41 Å", "atoms_with_most_spin": [{"atom": "O81", "spin": 0.84, "from_the_added_atom_angstrom": 2.2, "bonds": "Hf at 2.17, Cd at 2.18, Hf at 2.28 Å"}], "other_minima": [{"uncorrected_energy_over_this_in_hse06_ev": -0.5, "unpaired_electrons": 1, "carriers": "some trapped elsewhere in the film"}], "unpaired_electrons_tried_in_either_method": [1], "starts": {"HSE06": 3, "r²SCAN": 11}, "largest_force_ev_per_angstrom": 0.01, "relaxed_positions_of_atoms_that_moved_over_0.15_angstrom": {"Hf4": [3.85, 0.77, 6.72], "O38": [4.43, 0.0, 4.95], "O47": [6.83, 3.42, 5.09], "O52": [4.56, 2.4, 5.48], "O55": [5.27, 9.03, 7.66], "O63": [3.98, 1.32, 2.68], "O81": [4.0, 5.43, 7.62], "O90": [6.45, 6.52, 7.29], "O103": [1.46, 5.91, 7.21], "O106": [4.35, 9.04, 2.93], "O107": [5.02, 2.78, 8.83], "Cd108": [5.43, 4.0, 6.79]}}, {"charge": "−2", "unpaired_electrons": 0, "lowest_of_the_charges_tried_at_fermi_levels": "above 1.86 eV", "formation_energy_in_r2scan_ev": 11.21, "correction_included_in_hse06_ev": 0.56, "bonds_of_the_added_Cd": "O at 2.12, O at 2.26, O at 2.28, O at 2.33, O at 2.41, O at 2.45 Å", "unpaired_electrons_tried_in_either_method": [0], "starts": {"HSE06": 2, "r²SCAN": 8}, "largest_force_ev_per_angstrom": 0.028, "relaxed_positions_of_atoms_that_moved_over_0.15_angstrom": {"Hf4": [3.85, 0.77, 6.71], "O38": [4.43, 0.0, 4.94], "O47": [6.83, 3.43, 5.11], "O52": [4.56, 2.39, 5.46], "O63": [3.97, 1.33, 2.68], "O90": [6.52, 6.52, 7.28], "O106": [4.34, 9.02, 2.93], "O107": [5.03, 2.75, 8.84], "Cd108": [5.36, 4.01, 6.82]}}]}